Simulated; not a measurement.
{"formula": "Rb3Lu(PO4)2", "space_group": "P-3m1", "property": "lattice thermal conductivity", "of": {"temperature_K": 300}, "method": {"name": "harmonic phonons by finite displacements in r²SCAN", "program": "Our DFT code for the forces and phonopy 4.13 for the interpolation, with our own scripts for the force constants and sums", "known_error": "In our tests of r²SCAN, 11 of 136 crystals with a measured structure had an imaginary mode, and in 7 crystals whose lowest mode was at 20i to 73i cm⁻¹, VASP's lay within 9 cm⁻¹ of it."}, "notes": ["The remaining notes are on the crystal's structure and ground state.", "The gap in r²SCAN is typically 20 to 30% too narrow, by our tests."], "caution": "Some of these results are doubtful; see the notes after them.", "structure": {"cell": {"a": 5.644, "c": 8.08}, "sites": [["Rb", "1a", 0, 0, 0], ["Rb", "2d", "1/3", "2/3", 0.2467], ["Lu", "1b", 0, 0, 0.5], ["P", "2d", "1/3", "2/3", 0.7221], ["O", "2d", "1/3", "2/3", 0.9097], ["O", "6i", 0.1841, 0.8159, 0.6563]], "relaxed_in": "r²SCAN", "starting_structure": "a calculated one from the Materials Project"}, "values": {"conductivity_W_per_m_K": null}, "ground_state": {"method": "r²SCAN", "program": "our DFT code", "energy_above_hull_meV_per_atom": 0, "magnetic_order": "none"}, "notes_on_the_results": {"notes": ["No conductivity was calculated, since the Boltzmann equation needs every phonon to be real.", "There are imaginary modes at 3 of the 4 wavevectors that were calculated. The lowest calculated mode is 51i cm⁻¹ at A. It has 77% of its kinetic energy on O and 21% on Rb. O moves furthest. So the crystal would distort at 0 K, unless zero-point motion prevents it. Heat can make such a structure stable, which harmonic phonons can't show."]}, "run_times": {"this_property": ["Our DFT code, r²SCAN single point, 15 runs (14 atoms, 4×4×4 k-mesh): 12 to 27 s each on 4 vCPUs (AMD EPYC), summing to 5.1 min.", "Our DFT code, r²SCAN single point, 34 runs (28 atoms, 32 k-points): 15 to 26 s each on 16 vCPUs, summing to 10 min.", "Our DFT code, r²SCAN DFPT permittivity and Born charges with their ground state (14 atoms, 48 k-points, further k-points of its own for the field's response): 13 s on 16 vCPUs (AMD EPYC).", "phonopy, phonon spectrum and thermal properties from given force constants (14 atoms): 4 s on 4 vCPUs (AMD EPYC).", "phonopy, phonon density of states from given force constants (14 atoms): 3 s on 4 vCPUs (AMD EPYC).", "Together these used 3.1 vCPU-hours."]}}